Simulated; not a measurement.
{"formula": "Ba3Mn2TaO9", "space_group": "C2/m", "property": "effective masses", "method": {"name": "r²SCAN+U without spin–orbit coupling or phonons, as the bare bands' conductivity masses, averaged over each edge's carriers at 300 K", "program": "The DFT code and BoltzTraP2 26.3.1", "known_error": "We have no test on magnets, whose masses depend strongly on the functional and the U."}, "notes": ["A carrier's mass is the harmonic mean over directions.", "The distance to the next band is the least at one k-point, among the states within 0.1 eV of the edge.", "The moments are held in their order, which a real crystal may have lost at 300 K. Another order, even of nearly the same energy, can halve or double a heavy mass.", "These masses can depend strongly on the U, and with the same U two codes differed by a quarter in one of our tests. Real carriers in such a crystal may hop as small polarons, which are left out.", "The remaining notes are on the crystal's structure and ground state.", "In our tests on oxides, the gap in r²SCAN with a U missed measured ones by 0.5 eV on average, and was about as often too wide as too narrow.", "r²SCAN+U can choose the wrong magnetic order, or give one to a crystal that really has none."], "caution": "Some of these results are doubtful; see the notes after them.", "structure": {"cell": {"a": 9.983, "b": 5.57, "c": 6.957, "beta": 92.72}, "sites": [["Ba", "2a", 0, 0, 0], ["Ba", "4i", 0.3324, 0, 0.674], ["Mn", "4i", 0.3347, 0, 0.1586], ["Ta", "2c", 0, 0, 0.5], ["O", "2b", 0, 0.5, 0], ["O", "4e", 0.25, 0.25, 0], ["O", "4i", 0.1589, 0, 0.3418], ["O", "8j", 0.0849, 0.2543, 0.6698]], "relaxed_in": "r²SCAN+U (U = 1.7 eV on Mn)", "starting_structure": "a calculated one from the Alexandria database"}, "values": {"electron_mass_mₑ": 1.2, "electron_masses_by_direction_mₑ": {"along b": 0.83, "at 23° from the normal to the ab plane": 1.4, "at 11° from [10−1]": 2.1}, "electron_density_of_states_mass_mₑ": 3.7, "effective_density_of_conduction_states_at_300_K_per_cm3": 1.8e+20, "distance_to_the_next_conduction_band_of_its_spin_eV": 0.02, "hole_mass_mₑ": 0.48, "hole_masses_by_direction_mₑ": {"at 2° from [10−1]": 0.17, "along b": 3.7, "at 18° from [101]": 4.3}, "hole_density_of_states_mass_mₑ": 1.6, "effective_density_of_valence_states_at_300_K_per_cm3": 4.9e+19, "distance_to_the_next_valence_band_of_its_spin_eV": 0.47}, "ground_state": {"method": "r²SCAN+U", "program": "dft", "energy_above_hull_meV_per_atom": 36, "magnetic_order": "antiferromagnetic"}, "notes_on_the_results": {"notes": ["The gap of these bands, 1.00 eV, is well under HSE06's, 1.76, but HSE06 can overstate the gaps of such compounds, so either may be the nearer.", "The magnetic cell is twice as large as the crystal's primitive cell. That folds the bands, so the next band can be the same one, brought from another wavevector.", "The remaining notes are on the crystal's structure and ground state.", "The crystal's relaxation began in space group P-3m1 with 15 atoms in the primitive cell, and didn't keep that symmetry.", "Against the structure on which the magnetic orders were first compared, the lowest one's relaxation strains the crystal by up to 3.4% and shifts atoms by up to 0.09 Å."]}, "run_times": {"this_property": ["r²SCAN+U single point with band energies, 6 runs (30 atoms, 120 k-points, spin-polarised): from 40 s (bands at 48 k-points) to 2.2 min (bands at 320 k-points) on 16 vCPUs (AMD EPYC), summing to 9.3 min.", "BoltzTraP2, band interpolation and Boltzmann transport (30 atoms, 6 bands, 812 irreducible k-points): 22 s on 4 vCPUs (Intel Xeon).", "Together these used 2.5 vCPU-hours."]}}